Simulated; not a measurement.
{"fragment": "N(CH3)2", "formula": "C2H6N", "face": "RuAl(110)", "about": "Part of a network of reactions for the thermal atomic layer deposition of RuAl on itself. The slab was cut from the crystal at rev-vdW-DF2's lattice (a = 2.993 Å), and is 6.3 Å thick, with its lowest 50% of atoms held and Al and Ru outermost. In rev-vdW-DF2 its surface energy is 42% above that of the lowest face that was tried, (100), at chemical potentials midway between those of the film's equilibria with its two neighbouring solids. In rev-vdW-DF2's tests of this slab with Cl, CO and an adatom, a finer k-mesh than the energies' moved an energy of adsorption by up to 0.007 eV (0.4%), a wider cell (where the site was the same) by 0.01 eV (0.6%), and more held layers by 0.05 eV (2.7%), where the percentages are of those energies' mean size. The clean slab has no moment in rev-vdW-DF2, but r²SCAN+rVV10 has a magnetic state that is 1 meV an atom lower, which isn't used.", "method": "Plane-wave PAW DFT. rev-vdW-DF2 made the structures and vibrations, from starts that learned potentials proposed, and r²SCAN+rVV10, optB88-vdW and RPBE are single points on those structures. optB88-vdW is close kin to rev-vdW-DF2, so their agreement shows little, and RPBE has no dispersion, so it binds large fragments too weakly. A star marks what is adsorbed. Each fragment is alone in its cell on a clean face, where a film that grows is crowded and rough. Energies are electronic, with no zero-point energy unless they say so. The slab is Al32Ru32, with its lowest 32 atoms held, in a cell of 1.01 nm² by 22.5 Å, with a dipole correction. Its k-mesh is 2×2 shifted for structures and 3×3 for energies, which are extrapolated from a Gaussian smearing of 0.2 eV. Each energy had a search for lower electronic states. rev-vdW-DF2's also tested for a magnet, and the other methods have spin only where it found one. Free molecules and solids were relaxed in rev-vdW-DF2 too, in cells and meshes of their own, and each method has one cutoff for them and the slab. Atoms count as bonded within 1.22 times the sum of their covalent radii plus 0.1 Å, and hollows of different stacking aren't told apart. Wavenumbers are with the slab held still, so by the reduced mass the stretch of a bond to one of its atoms is too low, by up to about half where that atom is much the lighter.", "search": "The learned potential PET-MAD relaxed 112 starts, which were made by docking it at random sites. It then tried 64 changes to the lowest. Another learned potential relaxed 144 more starts. DFT relaxed 5 of the proposed structures.", "known_errors": ["Against 9 binding energies of H, O and small molecules on Ru, Rh and Ir, derived from measurements, the mean absolute error was 0.33 eV (29% of the mean size) in rev-vdW-DF2, 0.49 (43%) in r²SCAN+rVV10, 0.33 (29%) in optB88-vdW and 0.29 (25%) in RPBE. In rev-vdW-DF2, all of them were too strong. RPBE's error is mostly that of NH₃ and two alkanes, which it binds too weakly or not at all. In rev-vdW-DF2, 7 differences between them of over 0.2 eV (0.61 on average) were 25% off, and 100% had the right sign. So rev-vdW-DF2 missed our pass mark (0.2 eV and 25%, with differences under 50% off and 85% right in sign). Trends between faces are barely tested. No measured case had a halogen, a precursor or a large ligand, or was on Mo or a compound.", "A random 75 early fragments were searched again, about three times as hard and from another seed. In rev-vdW-DF2 that found a state over 0.1 eV lower (3% of a mean formation energy) in 6 of them, by at most 0.8 eV. The larger ones among them had had about 50 to 65 starts on PET-MAD, where later ones have 112."], "first_starts_that_became_something_else_on_PET-MAD": {"CH3NCH* + 2 H*": 7, "CH3NCH2* + H*": 1}, "formation_energy_eV": {"reaction": "2 CH4(g) + NH3(g) → N(CH3)2* + 2.5 H2(g)", "rev-vdW-DF2": 1.25, "r²SCAN+rVV10": 1.42, "optB88-vdW": 1.21, "RPBE": 2.53, "range": "1.32 eV, 82% of their mean size (0.21 eV without RPBE)", "signs": "agree"}, "in_rev-vdW-DF2": {"bonded": "H to 1 Ru; N to 1 Al and 1 Ru", "bonds_to_the_slab_Å": {"H2–Ru(s)": [1.95], "N5–Al(s)": [1.97], "N5–Ru(s)": [2.22]}, "own_bonds_Å": {"C1–H2": 1.13, "C1–H3": 1.11, "C1–H4": 1.1, "C1–N5": 1.47, "N5–C6": 1.48, "C6–H7": 1.11, "C6–H8": 1.1, "C6–H9": 1.1}, "bader_charge_e": -0.63, "bader_charges_e": {"C1": 0.31, "H2": -0.04, "H3": 0.02, "H4": 0.02, "N5": -1.24, "C6": 0.3, "H7": 0.0, "H8": -0.01, "H9": 0.01}, "work_function_eV": {"clean": 4.91, "with_it": 4.33}, "d_band_centre_of_the_bonded_atoms_when_clean_eV": -0.83, "largest_move_of_a_slab_atom_Å": 0.18, "wavenumbers_cm-1": "99 125 157 189 217 274 327 378 529 889 1014 1038 1095 1105 1173 1301 1384 1405 1421 1435 1455 2570 2875 2886 2936 2951 2955", "poses_and_their_eV_above_it_on_the_structures_mesh": [["H to 1 Ru; N to 1 Al and 1 Ru", 0.0], ["N to 2 Ru", 0.05], ["N to 1 Ru", 0.14]], "structure_Å": "C1 0.00 0.00 2.47; H2 -0.75 -0.58 1.85; H3 0.29 -0.73 3.25; H4 -0.55 0.83 2.95; N5 1.18 0.46 1.74; C6 2.16 0.92 2.74; H7 2.31 0.15 3.52; H8 3.14 1.10 2.27; H9 1.83 1.86 3.23; Ru(s) -1.05 -0.49 -0.07; Al(s) 1.68 -0.59 0.15; Ru(s) 0.72 1.87 0.09"}, "run_times": ["a search for a fragment's poses with the learned potential PET-MAD (73 atoms): 247 s on 16 vCPUs (Intel Xeon).", "relaxations with a learned potential, and not DFT (73 atoms): 8 s on one shared H100.", "rev-vdW-DF2 relaxation of a slab, 6 runs (64 to 73 atoms): 22 to 190 s each on 16 vCPUs (AMD EPYC, Intel Xeon).", "rev-vdW-DF2 single point on a slab, with a search for lower electronic states, 4 runs (64 to 73 atoms): 40 to 566 s each on 16 vCPUs (Intel Xeon).", "r²SCAN+rVV10 single point on a slab, with a search for lower electronic states, 2 runs (64 to 73 atoms): 60 to 202 s each on 16 vCPUs (AMD EPYC, Intel Xeon).", "optB88-vdW single point on a slab, with a search for lower electronic states, 2 runs (64 to 73 atoms): 61 to 81 s each on 16 vCPUs (Intel Xeon).", "RPBE single point on a slab, with a search for lower electronic states, 2 runs (64 to 73 atoms): 22 to 26 s each on 16 vCPUs (AMD EPYC, Intel Xeon).", "rev-vdW-DF2 force constants of an adsorbate by finite differences in the DFT code, 2 runs (73 atoms): 406 to 471 s each on 16 vCPUs (Intel Xeon)."]}